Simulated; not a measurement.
{"formula": "ZrV2Al4", "space_group": "I4/mmm", "property": "magnetic ground state among collinear orders", "method": {"name": "r²SCAN", "program": "dft", "known_error": "On metals of V to Ni other than oxides and halides in our tests, it told rightly whether a magnet has a net moment or is an antiferromagnet in 82 of 96, made strong magnets' net moments 14% too large on average, and gave moments to 13 of 22 that have no magnetic order. Its competing phases and elements may have used one too. Put on one zero, their energies agreed within 0.13 meV per atom in nine of ten, but about one magnetic run in fifty ended in another state."}, "notes": ["The moments are spins alone, and a site's is that within a sphere whose radius is about 0.4 of its atom's shortest bond.", "Plain r²SCAN's moments in the antiferromagnetic metals that we tested were about right where the measured ones are large, but 1 to 2 μB too high where those are about 2 μB or less. Plain r²SCAN also gives moments, small or large, to many metals that have no magnetic order."], "caution": "Some of these results are doubtful; see the notes after them.", "values": {"magnetic_order": "antiferromagnetic", "kind_of_order_is_decided_in_this_method": true, "net_moment_μB_per_formula_unit": 0.0, "site_moments_μB": {"V": [1.49, -1.49]}, "list_of_orders": [{"order": "the ground state's order (spins opposed in all of the V–V pairs at 2.55 Å and none at 4.64 Å)", "energy_meV_per_magnetic_atom": -124}, {"order": "spins opposed in all of the V–V pairs at 2.55 Å and half at 4.64 Å (1.1 μB on V)", "energy_meV_per_magnetic_atom": -49}, {"order": "spins opposed in all of the V–V pairs at 2.55 Å and all at 4.64 Å (0.4 μB on V)", "energy_meV_per_magnetic_atom": -1.7}, {"order": "no moments", "energy_meV_per_magnetic_atom": 0}]}, "structure": {"cell": {"a": 6.582, "c": 5.178}, "sites": [["Zr", "2a", 0, 0, 0], ["V", "4d", 0, 0.5, 0.25], ["Al", "8h", 0.3028, 0.3028, 0]], "relaxed_in": "r²SCAN", "starting_structure": "a calculated one, made by putting other elements into a structure from the Materials Project or the Crystallography Open Database and relaxing it with the learned potential PET-OMat"}, "ground_state": {"method": "r²SCAN", "program": "dft", "energy_above_hull_meV_per_atom": 0}, "notes_on_the_results": {"notes": ["By their coarse meshes of k-points, the list's energies can be several meV off.", "Spins are opposed in all of the V–V pairs at 2.59 Å. The spins form alternating (001) layers, 2.6 Å apart. Only some starts reach its moments, and DFT often gives such a metal moments that the real one lacks, so this one's may not be real.", "This is the lowest state found from 11 collinear starts. The list's distances and energies, per V, are from rougher runs with fewer k-points, on the structure relaxed from parallel spins. With the two compared states relaxed and with the full k-points, this state lies 135 meV per V below the state without moments."]}}